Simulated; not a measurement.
{"formula": "K2Zn2SbAs", "space_group": "P-6m2", "property": "Bader charges", "method": {"name": "r²SCAN+rVV10, with Bader's analysis of the density", "program": "our DFT code", "known_error": "In our tests on over 100 crystals, our DFT code's and VASP's mean charges of an element differed by 0.01 e in the median, and by about 0.3 e at most, in perchlorates, where our DFT code's match a calculation with all the electrons."}, "notes": ["Sites are numbered by element in the order of the structure's list, and are given only where an element's atoms differ by 0.05 e or more.", "A Bader charge is not an oxidation state: in a salt it's usually smaller, and in an alloy it also counts how the atoms share the space.", "Our own script averages the atoms' charges, and gives any maximum of the density on a bond between two like atoms of a non-metal or metalloid to those atoms.", "The values leave out spin–orbit coupling."], "caution": "The crystal's structure or ground state is in some doubt; see the notes after the results.", "structure": {"cell": {"a": 4.369, "c": 10.223}, "sites": [["K", "2g", 0, 0, 0.2417], ["Zn", "1c", "1/3", "2/3", 0], ["Zn", "1f", "2/3", "1/3", 0.5], ["Sb", "1d", "1/3", "2/3", 0.5], ["As", "1e", "2/3", "1/3", 0]], "relaxed_in": "r²SCAN+rVV10", "starting_structure": "a calculated one from the Open Quantum Materials Database"}, "values": {"mean_charges_e": {"K": 0.77, "Zn": 0.25, "Sb": -0.9, "As": -1.14}, "charges_of_unlike_sites_e": {"Zn1": 0.36, "Zn2": 0.14}, "mean_basin_volumes_Å3": {"K": 22.1, "Zn": 21.6, "Sb": 43.0, "As": 38.6}}, "ground_state": {"method": "r²SCAN+rVV10", "program": "our DFT code", "energy_above_hull_meV_per_atom": 28, "magnetic_order": "none"}, "notes_on_the_results": {"notes": ["The remaining notes are on the crystal's structure and ground state.", "In r²SCAN+rVV10, a gap as narrow as this crystal's is often half the real one, or less."]}, "run_times": {"this_property": ["Our DFT code, r²SCAN+rVV10 single point with Bader charges (6 atoms, 605 k-points): 30 s on 4 vCPUs (Intel Xeon)."]}}